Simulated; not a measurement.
{"formula": "C2H6O2N4", "space_group": "P2_1/c", "property": "band gap", "method": {"name": "HSE06, without phonons or spin–orbit coupling, but for the values that name the coupling", "program": "dft", "known_error": "In our tests on crystals of molecules or rare-gas atoms, HSE06's gap was 2 to 4.6 eV narrower than our G₀W₀'s and 3.8 narrower than one measured band gap, though 0.3 above one edge of absorption."}, "notes": ["HSE06's band edges were sought on its k-mesh, at points where the ground state's bands lie at or near their edges, and where its own levels pointed to a narrower gap. So a place that symmetry doesn't fix is usually taken from those bands, and is only rough.", "Coordinates of k are in the reciprocal axes of the conventional cell."], "values": {"band_gap_eV": 4.54, "gap_type": "indirect", "valence_top_at": "near k = (0.17, 0, −0.25)", "conduction_bottom_at": "Γ", "least_direct_gap_eV": 4.59, "least_direct_gap_at": "Γ", "band_gap_with_spin_orbit_eV": 4.54}, "structure": {"cell": {"a": 3.583, "b": 11.352, "c": 5.366, "beta": 91.02}, "sites": [["C", "4e", 0.0466, 0.058, 0.066], ["H", "4e", 0.1729, 0.1859, 0.4763], ["H", "4e", 0.3381, 0.5403, 0.8279], ["H", "4e", 0.4549, 0.6904, 0.1937], ["O", "4e", 0.0692, 0.6535, 0.5129], ["N", "4e", 0.2579, 0.0423, 0.27], ["N", "4e", 0.3923, 0.1362, 0.4172]], "relaxed_in": "r²SCAN+rVV10", "starting_structure": "a measured one from the Crystallography Open Database"}, "ground_state": {"method": "r²SCAN+rVV10", "program": "dft", "energy_above_hull_meV_per_atom": 226, "band_gap_eV": 3.29, "magnetic_order": "none"}, "notes_on_the_results": {"notes": ["Spin–orbit coupling doesn't change the gap in r²SCAN on this structure, and so is taken not to change HSE06's.", "The remaining notes are on the crystal's structure and ground state.", "Its volume ends 11% smaller than in the measured structure from which it began. The calculation leaves out thermal and zero-point expansion."]}, "run_times": {"this_property": ["HSE06 single point with band energies (28 atoms, 24 k-points, bands at 6 k-points): 10 s on 16 vCPUs (AMD EPYC).", "r²SCAN single point (28 atoms, 42 k-points): 13 s on 4 vCPUs (Intel Xeon).", "r²SCAN single point (28 atoms, 198 k-points): 10 s on 16 vCPUs (Intel Xeon).", "r²SCAN single point with band energies, 2 runs (28 atoms, 42 k-points): 3 s (bands at 32 k-points) and 19 s (bands at 109 k-points) on 16 vCPUs.", "r²SCAN+SOC single point with band energies (28 atoms, 42 k-points, with a search for the band edges over many further k-points): 21 s on 16 vCPUs (Intel Xeon).", "Together these used 18 vCPU-minutes.", "Of these, the runs added for a study of the band edges with spin–orbit coupling (methods run: r²SCAN, r²SCAN+SOC) used 15 vCPU-minutes.", "A calculation may also rest on runs that weren't added for it."]}}